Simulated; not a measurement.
{"formula": "Li2TaO3", "space_group": "C2/m", "property": "lattice thermal conductivity", "of": {"temperature_K": 300}, "method": {"name": "the phonons' Boltzmann equation with three-phonon, four-phonon and isotope scattering, and wave-like tunnelling between branches, on forces from r²SCAN", "program": "The DFT code, phono3py 4.13 and FourPhonon 1.3, with our own scripts for the force constants", "known_error": "In our tests near 300 K, some in PBEsol, crystals that were too anharmonic for this method or had imaginary modes came out at 0.3 to 4 times the measured value."}, "notes": ["The crystal is taken as perfectly ordered, and any mixing of its elements on one kind of site, as in a solid solution, would usually lower the conductivity, and greatly if their masses differ widely.", "An element's sites are numbered in the order in which the structure lists them.", "Wavevectors q are in the reciprocal axes of the conventional cell.", "The values leave out spin–orbit coupling."], "caution": "Some of these results are doubtful; see the notes after them.", "structure": {"cell": {"a": 5.231, "b": 8.78, "c": 5.247, "beta": 108.02}, "sites": [["Li", "2a", 0, 0, 0], ["Li", "2d", 0, 0.5, 0.5], ["Li", "4g", 0, 0.3443, 0], ["Ta", "4h", 0, 0.15, 0.5], ["O", "4i", 0.2545, 0, 0.765], ["O", "8j", 0.2365, 0.1743, 0.274]], "relaxed_in": "r²SCAN", "starting_structure": "a calculated one from the Alexandria database"}, "values": {"conductivity_W_per_m_K": null}, "ground_state": {"method": "r²SCAN", "program": "dft", "energy_above_hull_meV_per_atom": 103, "magnetic_order": "none"}, "notes_on_the_results": {"notes": ["The conductivity isn't settled, since at 300 K the calculated widths of its phonons are on average 17.5% of their frequencies, counting none as over 100%, and we trust this perturbation theory only up to 8%. Without four-phonon scattering, whose calculated rates are unsure once they are so high, the mean width would be 5.4%. The fitted force constants give no imaginary phonon.", "The solution itself came to 1.64 W/(m K), as a mean over directions. That and the figures below may be far off, and count as no values. In our tests, crystals that were too anharmonic mostly came out at 0.4 to 0.9 times their measured conductivities, but CuI at 4 times. The force constants were fitted to the forces in 118 randomly displaced supercells, with Born charges found by perturbation theory with r²SCAN.", "By direction, the solution came to 1.91 W/(m K) along a, 1.54 along b and 1.61 along c, and its principal values are 1.42, 1.54 and 1.96. The lowest lies 19° from the normal to a and b.", "The heat capacity is 3.34 MJ/(m³ K). In displacements as large as classical thermal motion's, the cubic forces are 16% of the harmonic ones. The strongest bonds set that figure, which says little of a loosely held atom. Over all the modes, most of which carry little heat, the phonons' widths are on average 17.5% of their frequencies, and would be 5.4% without four-phonon scattering. Four-phonon collisions make 46% of the scattering of those that carry the heat.", "Half of the heat is carried by phonons below 63 cm⁻¹, and nine tenths below 546, in a spectrum that reaches 736. Half is carried by free paths of over 7.9 nm, in modes that hold 0.40% of the heat capacity. Half is carried by phonons that are faster than 3.3 km/s, and half by those that live longer than 2.0 ps. These medians follow whichever modes still carry the heat, so more scattering can raise them.", "By frequency, in steps of 100 cm⁻¹ from zero, the shares of the heat are 68, 7, 4, 4, 4 and 8%, with 4% above 600. By branch, counted from the lowest at each wavevector, the first 6 carry 13, 33, 25, 2, 1 and 1%, and the other 30 together 25%.", "These are the 8 modes with the largest shares of the heat on this mesh of 810 wavevectors, each with its number of equivalent wavevectors, its frequency, speed and lifetime, and their joint share: branch 3 at q = (0, 1/5, 0), ×2, 48 cm⁻¹, 6.1 km/s, 8.3 ps, 5.2%; branch 2 at q = (1/9, 0, −1/9), ×2, 33 cm⁻¹, 3.8 km/s, 20 ps, 4.4%; branch 3 at q = (1/9, 0, 0), ×2, 47 cm⁻¹, 6.1 km/s, 6.2 ps, 3.5%; branch 2 at q = (0, 1/5, 1/9), ×4, 39 cm⁻¹, 3.7 km/s, 7.9 ps, 3.0%; branch 2 at q = (1/9, 1/5, 0), ×4, 39 cm⁻¹, 3.5 km/s, 7.2 ps, 2.4%; branch 3 at q = (0, 0, 1/9), ×2, 40 cm⁻¹, 5.2 km/s, 5.9 ps, 2.4%; branch 3 at q = (1/9, 1/5, 0), ×4, 66 cm⁻¹, 5.8 km/s, 2.3 ps, 2.1%; branch 1 at q = (1/9, 0, 0), ×2, 21 cm⁻¹, 3.7 km/s, 9.7 ps, 2.0%. The modes nearest Γ also stand for the longer waves that the mesh misses, so their shares, and those of the lowest frequencies, depend on the mesh. The four-phonon rates are sampled at random, so the lifetime and share of a mode that is scattered mostly that way can be far off.", "It would be 100% higher without four-phonon scattering, the same with one isotope of each element, and the same by relaxation times, which treat every collision as resisting the flow. The rise without four-phonon scattering is more than those collisions' share suggests, partly since it rests on modes with little other scattering, which are sampled coarsely. Tunnelling between modes gives 38% of it, or 0.61 W/(m K), which is left out of the shares of the heat above. Our own correction for the longest sound waves, which phono3py's mesh samples poorly, gives 10% of the conductivity. In grains of 100 nm, whose walls scatter every phonon, it is 1.49 W/(m K), or 91% as much. That includes 0.62 W/(m K) of tunnelling, which was calculated again with the walls' scattering added to the modes' widths. Of the heat in those grains, tunnelling aside, half is carried below 70 cm⁻¹ and nine tenths below 556, and the lowest three branches carry 66%. With tunnelling, the conductivity within such a grain is 1.71 W/(m K) along a, 1.40 along b and 1.49 along c. Tunnelling isn't calculated again for the mean values without four-phonon scattering and with one isotope of each element, but is held at 0.61 W/(m K).", "By the fitted force constants, the lowest optical mode at Γ is 95 cm⁻¹, with 92% of its kinetic energy on Li (63% on Li3 and 23% on Li1); and the lowest mode of the waves that double the cell, at q = (0, 0, 1/2), is 55 cm⁻¹, moving the atoms mostly along a, with 84% of its kinetic energy on Ta and 14% on O (11% on O2). A mode can be low because its atoms are heavy, so these shares needn't show which atom is held most loosely.", "At 300 K its phonons are strongly damped. Heat then also shifts their frequencies, which is left out, and can change the value by a third or more.", "A separate calculation of its harmonic spectrum, by frozen waves, found no imaginary mode at its own wavevectors.", "The remaining notes are on the crystal's structure and ground state.", "At its size, the gap in r²SCAN is typically 20 to 40% too narrow, by our tests, and can be under half the real one."]}, "run_times": {"this_property": ["Drawing of randomly displaced supercells: 2 s on 4 vCPUs (Intel Xeon).", "r²SCAN single point, 96 runs: from 4 s (36 atoms, 24 k-points) to 19 s (60 atoms, 36 k-points) on 16 vCPUs, summing to 13 min.", "r²SCAN single point, 26 runs: from 9 s (36 atoms, 16 k-points) to 24 s (48 atoms, 12 k-points) on 4 vCPUs, summing to 5.8 min.", "r²SCAN DFPT permittivity and Born charges with their ground state (12 atoms, 192 k-points, further k-points of its own for the field's response): 17 s on 16 vCPUs (AMD EPYC).", "phono3py and FourPhonon, phonon Boltzmann transport with three-phonon scattering and randomly sampled four-phonon processes, after a fit of force constants to given forces (12 atoms, 810 three-phonon q-points): 6.9 min on 16 vCPUs (AMD EPYC).", "Together these used 5.7 vCPU-hours."]}}